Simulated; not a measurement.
{"formula": "SrHfO3", "space_group": "I4/mcm", "property": "point defect", "of": {"defect": "Al on Hf's site"}, "method": {"name": "HSE06 supercell at one k-point, with the atoms held where r²SCAN left them after a search in PBEsol, and corrected for its size", "program": "VASP 6.6.1, with our DFT code for the band gap and the permittivities, and pydefect 0.10.1 for the correction", "known_error": "Only two deep acceptors' levels were checked, which were 0.06 and 0.13 eV deeper than measured; it binds localised holes less deeply than our study in r²SCAN, by up to 2 eV in the widest gaps."}, "notes": ["Charges from +3 to −1 were calculated, in a supercell of 60 atoms whose images lie 10.0 Å apart. There, at one mean-value k-point, away from Γ, VASP relaxed 16 defect structures with PBEsol, and then, with r²SCAN, the best at each charge that the defect held. A relaxation stops, often at its first step in the second functional, once it is predicted to gain under 4 meV more in the first or 8 meV in the second, and that gain is counted. One that runs out of steps may have up to 50 meV left. The size correction (after Kumagai and Oba) uses a static permittivity of 26 to 38 by axis.", "This Al has no valence electron left to give once the defect's charge is −1, so at +1 the further holes are on the host's atoms, some of which may have formed a new bond. Only the nearest neighbours are listed, so longer bonds may be left out.", "The remaining notes are on the crystal's structure and ground state.", "A real form can lie above another if it is made at high pressure or temperature. DFT can also misrank two forms, as r²SCAN puts rutile above anatase, and hcp Co above bcc.", "The gap in r²SCAN is typically 20 to 30% too narrow, by our tests.", "With spin–orbit coupling a gap in r²SCAN is usually too narrow, so it needn't be nearer the real one than the gap without."], "caution": "Some of these results are doubtful; see the notes after them.", "values": {"host_band_gap_eV": 5.72, "stable_charges": [1, -1], "transition_levels": [{"charges": "+1/-1", "above_valence_band_eV": 1.07, "below_conduction_band_eV": 4.66}]}, "structure": {"cell": {"a": 5.742, "c": 8.295}, "sites": [["Sr", "4b", 0, 0.5, 0.25], ["Hf", "4c", 0, 0, 0], ["O", "4a", 0, 0, 0.25], ["O", "8h", 0.1958, 0.6958, 0]], "relaxed_in": "r²SCAN", "starting_structure": "a calculated one from the Materials Project"}, "ground_state": {"method": "r²SCAN", "program": "our DFT code", "energy_above_hull_meV_per_atom": 7, "magnetic_order": "none"}, "notes_on_the_results": {"notes": ["The perfect crystal gains by a distortion that a defect or a carrier set off in another calculation, so it is probably unstable at 0 K, and these numbers are for the undistorted form.", "VASP then ran HSE06 on four of the defect's structures and on the perfect cell, with the atoms held. Those are the states that were stable in r²SCAN or might become so, and the hybrid hasn't tested any other charge. The valence-band top is the perfect cell's highest level, moved by r²SCAN's step from its k-point to the true top, and the gap of 5.7 eV is HSE06's by our DFT code. These values leave out spin–orbit coupling, which narrows the ground state's gap by 0.12 eV.", "As the Fermi level rises through the gap, the defect's charge goes from +1 to −1. (+1/−1) lies 1.07 eV above the valence-band top and 4.66 eV below the conduction-band bottom. It takes more than one electron at once (negative U), and there the charge 0 lies 0.29 eV higher.", "Counting from the valence-band top, the study from r²SCAN's energies, in the same gap, has (+1/0) unsettled at 0.70 eV; (0/−1) at 1.14 eV. That study's energy at a charge of 0 isn't plain r²SCAN's, whose self-interaction tends to spread a carrier. The trapped hole's energy is taken from its orbital, as calculated in the same structure without that carrier.", "At a charge of −1, it has 6 O at 1.97 to 2.01 Å, where Hf had 6 O at 2.08 Å. At a charge of +1, it has 6 O at 1.80 to 2.13 Å, where Hf had 6 O at 2.08 Å, and lies 0.3 Å off the site, and one O atom has moved 1.0 Å off its site.", "At a charge of +1, HSE06 leaves a force of 0.9 eV/Å, net of any in the perfect cell, on an atom, so that state might gain up to some tenths of an eV by relaxing. With self-interaction taken out, the study in r²SCAN traps a hole 1.14 eV from the valence-band top, at a charge of 0. Methods can differ by half an eV or more on such a carrier, even on one structure.", "HSE06 often makes so wide a gap too narrow, by a few tenths of an eV or, in the widest, by over 2 eV, so levels may lie further from one edge or both than is given, and one just inside the true gap may be missed.", "The remaining notes are on the crystal's structure and ground state.", "The crystal lies 7 meV per atom above another structure of this formula, one from the Materials Project in space group Pnma."]}, "run_times": {"this_property": ["Our DFT code, HSE06 single point with band energies (10 atoms, 75 k-points, bands at 2 k-points): 29 s on 16 vCPUs (AMD EPYC).", "Our DFT code, r²SCAN single point with band energies (10 atoms, 5×5×5 k-mesh, bands at 4 k-points): 9 s on 4 vCPUs (AMD EPYC).", "Our DFT code, r²SCAN DFPT Γ-point phonons, permittivity and Born charges with their ground state (10 atoms, 75 k-points, further k-points of its own for the field's response): 50 s on 4 vCPUs (Intel Xeon 6975P-C).", "pydefect, finite-size charge corrections, 26 runs: 1 to 3 s each on 4 vCPUs, summing to 53 s.", "Its runs, timed or not, include those on the perfect crystal, and the semilocal search for the defect's structures."]}}